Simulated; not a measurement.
{"formula": "AgIO2F2", "space_group": "Cmcm", "property": "electric field gradients and quadrupole couplings", "method": {"name": "r²SCAN+rVV10", "program": "dft", "known_error": "In our tests on 74 crystals, 83 quadrupole couplings of various elements lay typically 10% from the measured ones, and within 25% four times in five, though small ones can be far off."}, "notes": ["The gradients are for atoms at rest. Vzz is the tensor's principal value of largest size. A coupling is the size of eQVzz/h, for the isotope's tabulated quadrupole moment Q (Stone, IAEA, INDC(NDS)-0833, 2021).", "Spin–orbit coupling is left out, which can move the gradients at and beside I. In our tests it moved some heavy elements' by next to nothing, and Bi's in Bi₂Se₃ by over half.", "The remaining notes are on the crystal's structure and ground state.", "r²SCAN+rVV10 puts Cu's and Ag's filled d levels too high, so such a compound's gap is typically 1 to 2 eV too narrow, and can close.", "With spin–orbit coupling a gap in r²SCAN+rVV10 is usually too narrow, so it needn't be nearer the real one than the gap without."], "values": {"sites": {"Ag": {"Vzz_1e21_V_per_m2": -10.5, "asymmetry": 0.33}, "I": {"Vzz_1e21_V_per_m2": -65.8, "asymmetry": 0.77, "Vzz_axis": "along b", "isotope": "127I", "quadrupole_coupling_size_MHz": 1095, "highest_NQR_line_MHz": 301}, "O": {"Vzz_1e21_V_per_m2": 15.8, "asymmetry": 0.16, "isotope": "17O", "quadrupole_coupling_size_MHz": 9.79, "highest_NQR_line_MHz": 2.92}, "F": {"Vzz_1e21_V_per_m2": 14.1, "asymmetry": 0.2}}}, "structure": {"cell": {"a": 7.491, "b": 7.025, "c": 7.397}, "sites": [["Ag", "4a", 0, 0, 0], ["I", "4c", 0, 0.468, 0.25], ["O", "8f", 0, 0.3081, 0.0605], ["F", "8g", 0.2311, 0.9617, 0.25]], "relaxed_in": "r²SCAN+rVV10", "starting_structure": "a calculated one, made by putting other elements into a structure from the Materials Project or the Crystallography Open Database and relaxing it with the learned potential PET-OMat"}, "ground_state": {"method": "r²SCAN+rVV10", "program": "dft", "energy_above_hull_meV_per_atom": 0, "magnetic_order": "none"}, "notes_on_the_results": {"notes": ["By Löwdin's projections, I's p orbital along the axis of Vzz holds 1.12 electrons, and the two across it 0.80 each on average. These counts move charge from anions to cations, so they compare only between sites with like neighbours, and to about 0.03 electron. In our tests such counts followed large changes of a gradient, but not always those of about 10%."]}, "run_times": {"this_property": ["r²SCAN+rVV10 single point with electric field gradients (12 atoms, 192 k-points): 32 s on 4 vCPUs (Intel Xeon).", "r²SCAN+rVV10 single point (12 atoms, 192 k-points): 40 s on 4 vCPUs (Intel Xeon).", "Together these used 4.8 vCPU-minutes."]}}